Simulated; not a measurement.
{"formula": "MoC", "space_group": "P6_3/mmc", "property": "the elastic constants, and the bulk, shear and Young's moduli", "method": {"name": "small strains, starting from the crystal as relaxed in optB88-vdW", "program": "VASP 6.6.1", "run_in": "optB88-vdW", "as_run": ["VASP strained the relaxed crystal, in optB88-vdW."], "in_general": "The cell is strained slightly along each independent direction, its atoms are relaxed, and the elastic constants are read from the stresses, in the ground state's own method and magnetic order. The moduli are Hill's means for a dense polycrystal at 0 K. They say how a perfect crystal gives at first, and nothing of when it yields or breaks. Our DFT code, VASP or ABINIT gives the forces and stresses, and our own scripts fit the constants to them. Outside our DFT code they also relax the atoms, and they correct VASP's stress for its cutoff."}, "notes": ["VASP strained the relaxed crystal, in optB88-vdW."], "values": {"bulk_modulus_in_GPa": 331, "shear_modulus_in_GPa": 133, "Young's_modulus_in_GPa": 352}, "structure": {"cell": {"a": 3.023, "c": 10.694}, "sites": [["Mo", "4f", "1/3", "2/3", 0.6201], ["C", "2a", 0, 0, 0], ["C", "2c", "1/3", "2/3", 0.25]], "relaxed_in": "optB88-vdW", "starting_structure": "a calculated one from the Materials Project"}, "notes_on_the_results": {"notes": ["Elastic constants in GPa (atoms relaxed under strains of about 2%, x along a and y in the plane of a and b): C₁₁ = 506, C₁₂ = 157, C₁₃ = 305, C₃₃ = 463, C₄₄ = 154.", "A polycrystal, by Hill's mean: bulk modulus 331 GPa, shear modulus 133 GPa, Young's modulus 352 GPa, Poisson's ratio 0.32."]}, "run_times": {"this_calculation": ["The learned potential PET-OMat, finite-difference Hessian to precondition DFT's relaxation, 4 runs (8 atoms): 9 to 10 s each on 4 vCPUs (AMD EPYC), summing to 37 s.", "VASP, optB88-vdW relaxation in a fixed cell for the elastic constants, 4 runs (8 atoms, 3,388 k-points): from 5.0 min (3 steps) to 29 min (4 steps) on 16 vCPUs (AMD EPYC), summing to 68 min.", "Together these used 18 vCPU-hours."]}}